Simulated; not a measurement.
{"formula": "ScAu", "space_group": "Pm-3m", "property": "relaxed structure and ground state", "method": {"name": "r²SCAN+D4", "program": "dft", "in_general": "The crystal is relaxed with density functional theory in a plane-wave PAW code, using r²SCAN+D4, with spin. That is r²SCAN, a meta-GGA functional, with the D4 correction for dispersion forces. DFT starts from a learned potential's guess (PET-MAD or PET-OMat) where that lies near the starting structure, and from the starting structure too where the guess goes far. A few collinear magnetic orders are tried wherever a moment survives, and the relaxation keeps the starting symmetry unless such an order lowers it. All this is at 0 K, for perfectly ordered crystals, without zero-point energy, spin–orbit coupling or a Hubbard U. D4 adds an attraction between pairs of atoms, whose strength goes by their elements, their numbers of neighbours and their estimated charges, and a term for triples. For many elements the pairs' strength can change abruptly with the number of neighbours, which put steps of up to 40 meV per atom in the energies of their measured crystals as we scaled the cells. Such steps turned up with Be, Na, Mg, K, Ca, Cr, Mn, Fe, Co, Ni, Rb, Sr, Tc, Ru, Pd, In, Sn, Cs, Ba, Eu, Re, Os, Tl and Pb, though seldom with some of them. Smaller ones, of up to about 7 meV per atom, also turned up with some of the other elements, most often Mo and W."}, "values": {"volume_Å3_per_atom": 19.18, "density_g_per_cm3": 10.47, "formation_energy_eV_per_atom": -0.86, "band_gap_eV": 0.0, "magnetic_order": "none"}, "structure": {"cell": {"a": 3.372}, "sites": [["Sc", "1a", 0, 0, 0], ["Au", "1b", 0.5, 0.5, 0.5]], "relaxed_in": "r²SCAN+D4", "starting_structure": "a measured one from the Crystallography Open Database", "before_relaxation": {"space_group": "Pm-3m", "cell": {"a": 3.37}, "sites": [["Sc", "1a", 0, 0, 0], ["Au", "1b", 0.5, 0.5, 0.5]]}}, "measured": ["Measured at an unlisted temperature: a = 3.370 Å (Transactions of the Metallurgical Society of AIME 224, 1082, 1962; COD 1510291). The relaxed volume is 0.2% larger."], "notes_on_the_results": {"notes": ["Relaxed ScAu: space group Pm-3m, 2 atoms in the primitive cell, 19.18 Å³ per atom, 10.47 g/cm³", "Neighbours: Sc has 8 Au at 2.92 Å and 6 Sc at 3.37 Å. Au has 8 Sc at 2.92 Å and 6 Au at 3.37 Å.", "Formation energy: −0.860 eV per atom, from hcp Sc (space group P6_3/mmc, ferromagnetic in r²SCAN+D4, unlike the real metal; the moments lower it by about 40 meV per atom) and fcc Au (space group Fm-3m).", "Magnetism: no moments. No lower state came from starting with parallel or opposed spins.", "Band gap (r²SCAN+D4): none, so it is a metal. The density of states at the Fermi level, averaged over about 0.1 eV, is 0.59 per eV per atom."]}, "run_times": {"this_calculation": ["r²SCAN+D4 single point, 10 runs: from 1 s (2 atoms, 1,372 k-points, light settings) to 10 s (4 atoms, 1,024 k-points, spin-polarised, light settings) on 4 vCPUs (AMD EPYC), summing to 34 s.", "r²SCAN+D4 relaxation, 2 runs (2 atoms): 7 s (2,916 k-points, 5 steps) and 9 s (5,488 k-points, 4 steps) on 4 vCPUs (AMD EPYC).", "r²SCAN+D4 single point with band energies (2 atoms, 1,024 k-points, bands at 190 k-points): 2 s on 4 vCPUs (AMD EPYC).", "Together these used 3.5 vCPU-minutes."]}}